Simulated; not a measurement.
{"formula": "C11H12N4S2", "space_group": "P-1", "property": "Bader charges", "method": {"name": "r²SCAN+rVV10, with Bader's analysis of the density", "program": "our DFT code", "known_error": "In our tests on over 100 crystals, our DFT code's and VASP's mean charges of an element differed by 0.01 e in the median, and by about 0.3 e at most, in perchlorates, where our DFT code's match a calculation with all the electrons."}, "notes": ["Sites are numbered by element in the order of the structure's list, and are given only where an element's atoms differ by 0.05 e or more.", "A Bader charge is not an oxidation state: in a salt it's usually smaller, and in an alloy it also counts how the atoms share the space.", "Our own script averages the atoms' charges, and gives any maximum of the density on a bond between two like atoms of a non-metal or metalloid to those atoms.", "The remaining notes are on the crystal's structure and ground state.", "In a crystal of molecules, the gap in r²SCAN+rVV10 was typically 35 to 45% narrower than by G₀W₀ in our tests."], "values": {"mean_charges_e": {"C": 0.18, "H": 0.1, "N": -0.82, "S": 0.04}, "charges_of_unlike_sites_e": {"C1": 0.65, "C2": 0.68, "C3": -0.02, "C4": 0.01, "C5": -0.01, "C6": -0.04, "C7": -0.16, "C8": -0.2, "C9": 1.08, "C10": -0.02, "C11": 0.01, "H1": 0.07, "H2": 0.09, "H3": 0.07, "H4": 0.05, "H5": 0.5, "H6": 0.07, "H7": 0.05, "H8": 0.09, "H9": 0.07, "H10": 0.04, "H11": 0.06, "H12": 0.07, "N1": -0.78, "N2": -0.91, "N3": -0.87, "N4": -0.75, "S1": -0.07, "S2": 0.15}, "mean_basin_volumes_Å3": {"C": 9.9, "H": 6.3, "N": 13.0, "S": 26.9}}, "structure": {"cell": {"a": 7.522, "b": 9.583, "c": 9.315, "alpha": 75.97, "beta": 71.97, "gamma": 68.54}, "sites": [["C", "2i", 0.0391, 0.0837, 0.2355], ["C", "2i", 0.0754, 0.6886, 0.5642], ["C", "2i", 0.0594, 0.8323, 0.1844], ["C", "2i", 0.1233, 0.9597, 0.1476], ["C", "2i", 0.1427, 0.7194, 0.0928], ["C", "2i", 0.2754, 0.9694, 0.0163], ["C", "2i", 0.2669, 0.4686, 0.9028], ["C", "2i", 0.294, 0.7306, 0.9612], ["C", "2i", 0.3364, 0.7698, 0.4559], ["C", "2i", 0.3611, 0.8566, 0.9252], ["C", "2i", 0.4629, 0.8662, 0.4187], ["H", "2i", 0.0575, 0.1768, 0.714], ["H", "2i", 0.0888, 0.1824, 0.1871], ["H", "2i", 0.0917, 0.6215, 0.125], ["H", "2i", 0.1152, 0.5264, 0.8937], ["H", "2i", 0.201, 0.511, 0.4325], ["H", "2i", 0.2722, 0.4151, 0.0197], ["H", "2i", 0.3251, 0.0681, 0.9862], ["H", "2i", 0.339, 0.384, 0.8258], ["H", "2i", 0.3762, 0.9853, 0.3974], ["H", "2i", 0.4186, 0.166, 0.6817], ["H", "2i", 0.4786, 0.8654, 0.8239], ["H", "2i", 0.5283, 0.8521, 0.5131], ["N", "2i", 0.0874, 0.9223, 0.6349], ["N", "2i", 0.1567, 0.798, 0.5611], ["N", "2i", 0.2159, 0.5999, 0.4659], ["N", "2i", 0.3751, 0.6485, 0.3973], ["S", "2i", 0.148, 0.3297, 0.3433], ["S", "2i", 0.4074, 0.598, 0.8345]], "relaxed_in": "r²SCAN+rVV10", "starting_structure": "a measured one from the Crystallography Open Database"}, "ground_state": {"method": "r²SCAN+rVV10", "program": "our DFT code", "energy_above_hull_meV_per_atom": 237, "magnetic_order": "none"}, "notes_on_the_results": {"notes": ["The remaining notes are on the crystal's structure and ground state.", "Its volume ends 6% smaller than in the measured structure from which it began. The calculation leaves out thermal and zero-point expansion."]}, "run_times": {"this_property": ["Our DFT code, r²SCAN+rVV10 single point with Bader charges (58 atoms, 80 k-points): 46 s on 16 vCPUs (AMD EPYC)."]}}